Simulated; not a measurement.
{"formula": "PdAu2F6", "space_group": "P-1", "property": "orbital make-up of the electronic states", "method": {"name": "r²SCAN+rVV10, with Löwdin's projections of the states", "program": "our DFT code", "known_error": "In our tests on 61 crystals, our DFT code and VASP agreed within 0.05 eV on a centre and 1 point on a share nine times in ten, but another choice of orbitals often changes a share by 10 to 60% of itself, and typically moves a centre by 0.1 eV, or by 0.3 for an early metal's d and 0.7 for a metal's p."}, "notes": ["Our DFT code projects the states on free atoms' orbitals, made orthogonal by Löwdin's method, and our own script averages over energy, so counts and shares are approximate.", "A shell's centre is the mean energy of the middle 80% of its filled states, over all its element's atoms, and its marks are the means around their 10% and 90% points. Its count includes its share of the bonds, so a formally empty shell has one too.", "What a shell has below the lowest energy that is counted, as in the 2s bands of N, O and F, is left out, so its count can be short.", "Energies are from the valence-band top, and states are counted down to −12 eV. A shell may have gaps between its marks, so its centre is a mean and needn't be a level. Weight in a distant band can pull a mark far out, and the centre too.", "The shares of the highest filled and the lowest empty state are means over any states that are degenerate with them. Those within 0.3 eV can differ, since a flatter band nearby can outweigh that state.", "The rest of the states lies in shells that aren't named, such as most elements' outer s, or in no orbital, as between the atoms. Most metals' empty p shells aren't projected on, so their neighbours' counts and shares take in part of that weight.", "These states are calculated without spin–orbit coupling, which would split Au 5d."], "caution": "The crystal's structure or ground state is in some doubt; see the notes after the results.", "structure": {"cell": {"a": 4.407, "b": 4.638, "c": 6.352, "alpha": 75.46, "beta": 91.36, "gamma": 90.79}, "sites": [["Pd", "1a", 0, 0, 0], ["Au", "2i", 0.4215, 0.5895, 0.6621], ["F", "2i", 0.0682, 0.3106, 0.7228], ["F", "2i", 0.2401, 0.139, 0.379], ["F", "2i", 0.3252, 0.7474, 0.9416]], "relaxed_in": "r²SCAN+rVV10", "starting_structure": "a calculated one from the Alexandria database"}, "values": {"filled_shells": {"Pd 4d": {"electrons_per_atom": 8.4, "centre_eV": -1.47, "lower_mark_eV": -5.8, "upper_mark_eV": -0.2}, "Au 5d": {"electrons_per_atom": 9.0, "centre_eV": -3.33, "lower_mark_eV": -6.5, "upper_mark_eV": -1.4}, "F 2p": {"electrons_per_atom": 5.6, "centre_eV": -4.53, "lower_mark_eV": -6.9, "upper_mark_eV": -1.6}}, "shares_within_0.3_eV_of_the_valence_band_top_percent": {"Pd 4d": 73, "F 2p": 17, "Au 5d": 4, "the rest": 6}, "shares_within_0.3_eV_of_the_conduction_band_bottom_percent": {"Au 5d": 43, "F 2p": 29, "Pd 4d": 22, "the rest": 7}, "shares_of_the_highest_filled_state_percent": {"Pd 4d": 65, "F 2p": 21, "Au 5d": 7, "the rest": 7}, "shares_of_the_lowest_empty_state_percent": {"Au 5d": 37, "Pd 4d": 30, "F 2p": 26, "the rest": 7}}, "ground_state": {"method": "r²SCAN+rVV10", "program": "our DFT code", "energy_above_hull_meV_per_atom": 50, "magnetic_order": "none"}, "notes_on_the_results": {"notes": ["The remaining notes are on the crystal's structure and ground state.", "In r²SCAN+rVV10, a gap as narrow as this crystal's is often half the real one, or less."]}, "run_times": {"this_property": ["Our DFT code, r²SCAN+rVV10 single point with density of states (9 atoms, 245 k-points, 1,521-point k-mesh for the density of states): 23 s on 16 vCPUs (AMD EPYC)."]}}